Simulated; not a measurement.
{"material": "amorphous SiO₂/largely crystalline HfO₂ with an oxide layer of Tl", "family": "dipole layers between amorphous silica and largely crystalline hafnia", "design": {"dopant": "Tl", "codopant": null, "share": 50}, "added_cations_1e14_per_cm2": {"Tl": 7.26}, "method": "Learned potentials made this structure. NEP89 quenched the two films, and PET-MAD relaxed them, and then, with every mass set to 25 u, melted the middle of the stack at 5000 K, held it at 3200 K for 4.5 ps, cooled it to 1400 K in 9 ps and then to 100 K, and relaxed it. r²SCAN at 500 eV (PAW, Γ point, dipole correction) then relaxed it for up to 12 steps, towards 0.12 eV/Å. Atoms tagged 0 stayed where the potentials put them, and those tagged 2 moved as one body. The undoped stacks' and crystalline oxides' values were calculated beforehand in the DFT code, with the same PAW files. A threshold shift is the vacuum step of a blank, which is the same stack with a layer of HfO₂, less this stack's.", "check_against_measurements": "This method missed its check: for six elements, differences between mean shifts were 0.32 V off, where 0.25 was allowed and predicting no change gives 0.44. That supports a large change's direction, and not its size. The other quantities are unchecked. No measured shift was compared for Tl.", "limits": "There is no silicon channel, gate metal or fixed charge, and the layer was put at the interface by hand. The potentials have no explicit long-range electrostatics. PET-MAD's energies favour large dipoles more than r²SCAN's do, so it probably exaggerates differences between layers. The slab's free faces can set its gap. The melt's height is fixed by an assumed volume for each oxide, which the added thickness mostly repeats.", "note": "This is one small glass. Its step scatters from glass to glass by 0.6 to 1.2 V, depending on the layer, so only the mean of many is a prediction. A state's shares are as the DFT code divides it among the atoms, and another division would give other shares.", "zero_of_the_shifts": "The blank only adds HfO₂ to HfO₂, which should shift nothing, yet its vacuum step lies 0.26 ± 0.05 V from that of the stack with no layer, for an unknown cause. So the zero of these shifts is unsure by about that much, and those from the blank were mostly more negative than the measured ones.", "threshold_shift_of_all_cells_V": {"mean": -1.111, "standard_error": 0.082, "cells": 122, "mean_from_the_stack_with_no_layer": -0.859}, "r2SCAN": {"vacuum_step_hafnia_less_silica_eV": -1.009, "slab_gap_eV": 3.505, "highest_filled_state_shares": {"O": 0.49, "Si": 0.03, "Hf": 0.01, "Tl": 0.47}, "lowest_empty_state_shares": {"O": 0.3, "Si": 0.01, "Hf": 0.02, "Tl": 0.67}, "threshold_shift_V": -0.768, "largest_force_left_eV_per_angstrom": 0.491, "dopants": {"Tl": {"effective_coordination_number": 3.47, "oxygen_bond_angstrom": 2.642, "share_of_its_oxygens_on_Si": 0.68, "share_of_its_oxygens_on_Hf": 0.45}}, "Si_O_Si_bridges": 43, "oxygens_on_one_Si": 10, "O_O_bonds": 0}, "structure_from_the_learned_potentials": {"cell_angstrom": [10.5, 10.5, 30.0], "elements": "O O Si O Si Si Si O O O O Si O O O O O O O Si O Si O Si O Si Si O O Si O Si O O O O O Si O O Si O Si Si O O Si O O O O Si Si O O O Si O Si O O O O O O O O Si O Si Si O O O O O Hf O O Hf Hf Hf O O Hf O O O O O Hf O O Hf Hf Hf Hf O O O O O Hf O Hf O O O Hf O O O O O O O Hf Hf Hf Hf Hf O Hf Hf O O O O O O Hf O O Hf O O O Hf O O Hf O O O Tl O O O Tl Tl Tl O Tl Tl Tl Tl", "tags": "101011100100100101101010100100100100001110111010000001001110011101100010112121111111211222211212121111211221211222221111112121111111211112211111111111111111", "positions_angstrom": [[3.39, 1.359, 10.202], [4.858, 1.587, 7.84], [4.977, 6.857, 9.723], [4.294, 5.002, 6.918], [10.442, 5.393, 14.004], [7.093, 4.229, 17.051], [3.035, 4.952, 14.085], [9.667, 4.363, 6.322], [8.791, 8.791, 8.466], [8.174, 1.926, 15.072], [9.619, 6.216, 7.986], [8.195, 3.984, 6.943], [4.112, 5.941, 10.779], [8.882, 0.385, 5.371], [7.023, 5.058, 6.587], [9.526, 2.97, 10.665], [2.601, 3.229, 6.106], [5.773, 3.309, 17.357], [6.896, 3.001, 10.634], [2.325, 1.642, 6.207], [7.479, 3.558, 13.015], [7.65, 1.052, 6.217], [6.02, 6.202, 12.538], [9.894, 7.629, 8.722], [7.28, 4.381, 15.447], [5.708, 5.776, 7.175], [1.197, 8.036, 6.446], [10.035, 5.918, 12.514], [0.794, 8.129, 8.044], [0.125, 5.529, 6.892], [5.803, 7.924, 10.604], [8.999, 10.402, 8.471], [2.305, 1.253, 7.81], [3.593, 6.436, 13.529], [0.942, 1.291, 5.464], [7.701, 0.554, 7.769], [5.988, 5.991, 8.762], [3.509, 1.893, 8.717], [6.044, 8.832, 13.177], [8.092, 7.644, 11.94], [8.151, 3.414, 14.472], [0.524, 9.231, 5.594], [6.473, 7.757, 12.121], [4.515, 5.704, 12.34], [10.187, 6.546, 15.071], [8.339, 3.732, 8.54], [6.95, 2.292, 12.13], [3.242, 3.494, 8.726], [4.696, 9.592, 7.283], [5.389, 7.23, 6.513], [7.774, 2.646, 6.164], [4.857, 0.524, 6.582], [4.173, 8.086, 7.191], [8.323, 5.335, 10.615], [3.883, 7.493, 8.684], [3.593, 0.827, 5.598], [8.219, 3.802, 10.128], [5.71, 1.579, 12.756], [9.108, 6.533, 11.367], [1.544, 5.079, 7.552], [6.196, 0.616, 5.683], [9.802, 6.147, 18.97], [8.232, 1.226, 12.1], [10.07, 7.31, 10.295], [0.556, 6.672, 5.825], [9.293, 0.392, 9.944], [1.469, 4.866, 13.759], [10.387, 0.167, 5.951], [2.803, 8.039, 6.33], [2.924, 4.26, 7.322], [9.585, 1.399, 11.188], [10.269, 0.291, 7.561], [5.077, 2.728, 21.448], [8.518, 1.087, 21.72], [6.154, 4.515, 22.805], [7.249, 2.909, 20.119], [1.879, 6.261, 23.782], [5.087, 6.299, 21.411], [8.426, 3.683, 17.801], [0.986, 6.505, 20.428], [5.645, 6.281, 19.133], [5.357, 2.622, 19.212], [9.161, 7.901, 17.279], [8.435, 7.951, 21.911], [9.564, 1.013, 23.56], [3.94, 4.234, 12.828], [0.776, 4.73, 16.882], [6.152, 1.014, 22.812], [8.35, 2.762, 23.907], [3.208, 8.013, 23.744], [7.042, 6.267, 22.187], [4.248, 9.463, 17.542], [3.43, 4.291, 15.46], [1.879, 9.758, 23.786], [3.95, 8.071, 21.74], [7.042, 2.764, 22.188], [9.007, 4.401, 19.695], [8.348, 6.257, 23.902], [2.32, 8.206, 20.158], [1.481, 0.846, 20.159], [6.695, 8.187, 18.38], [9.548, 10.125, 18.853], [9.566, 4.513, 23.547], [4.31, 1.005, 19.722], [0.327, 6.733, 16.993], [3.204, 1.011, 23.733], [0.127, 2.755, 22.844], [6.889, 5.706, 17.62], [7.042, 9.765, 22.19], [8.55, 4.428, 21.784], [2.579, 6.177, 21.84], [8.347, 9.759, 23.913], [0.126, 6.26, 22.846], [0.126, 9.759, 22.855], [6.151, 8.015, 22.814], [0.839, 4.508, 24.62], [4.225, 4.533, 21.923], [4.132, 0.928, 21.894], [5.516, 9.773, 19.056], [8.575, 7.992, 19.149], [2.734, 4.836, 17.29], [0.453, 4.534, 20.556], [9.564, 8.013, 23.556], [0.906, 9.601, 19.534], [3.206, 4.515, 23.732], [1.938, 6.136, 18.761], [6.652, 0.962, 18.496], [2.778, 9.816, 22.018], [9.66, 4.014, 14.355], [4.759, 4.508, 19.747], [3.105, 7.876, 18.016], [5.135, 9.741, 21.262], [0.839, 1.013, 24.629], [8.383, 1.036, 19.599], [2.268, 6.878, 16.345], [1.255, 8.728, 17.779], [7.496, 6.151, 20.152], [1.878, 2.76, 23.78], [0.838, 8.007, 24.627], [7.448, 9.738, 20.218], [1.421, 2.776, 20.06], [9.897, 2.491, 19.534], [10.322, 8.151, 20.373], [2.623, 2.866, 21.791], [1.857, 9.94, 10.579], [4.291, 6.21, 17.632], [2.63, 3.233, 18.566], [0.463, 1.072, 11.86], [1.559, 3.82, 10.945], [3.431, 1.518, 12.701], [7.143, 7.525, 15.881], [4.587, 7.931, 19.64], [5.75, 1.292, 15.478], [8.755, 10.147, 14.062], [10.441, 2.345, 16.585], [3.97, 8.875, 14.493]]}, "structure_after_r2SCAN": {"cell_angstrom": [10.5, 10.5, 30.0], "elements": "O O Si O Si Si Si O O O O Si O O O O O O O Si O Si O Si O Si Si O O Si O Si O O O O O Si O O Si O Si Si O O Si O O O O Si Si O O O Si O Si O O O O O O O O Si O Si Si O O O O O Hf O O Hf Hf Hf O O Hf O O O O O Hf O O Hf Hf Hf Hf O O O O O Hf O Hf O O O Hf O O O O O O O Hf Hf Hf Hf Hf O Hf Hf O O O O O O Hf O O Hf O O O Hf O O Hf O O O Tl O O O Tl Tl Tl O Tl Tl Tl Tl", "tags": "101011100100100101101010100100100100001110111010000001001110011101100010112121111111211222211212121111211221211222221111112121111111211112211111111111111111", "positions_angstrom": [[3.461, 1.33, 10.19], [4.858, 1.587, 7.84], [4.99, 6.865, 9.724], [4.294, 5.002, 6.918], [10.588, 5.586, 14.158], [7.312, 4.575, 17.304], [3.166, 5.13, 14.237], [9.667, 4.363, 6.322], [8.791, 8.791, 8.466], [8.223, 2.214, 15.372], [9.619, 6.216, 7.986], [8.195, 3.984, 6.943], [4.179, 5.995, 10.854], [8.882, 0.385, 5.371], [7.023, 5.058, 6.587], [9.731, 2.986, 10.534], [2.601, 3.229, 6.106], [5.979, 3.684, 17.645], [7.107, 3.105, 10.797], [2.325, 1.642, 6.207], [7.58, 3.75, 13.246], [7.65, 1.052, 6.217], [6.056, 6.38, 12.614], [9.894, 7.629, 8.722], [7.452, 4.724, 15.689], [5.708, 5.776, 7.175], [1.197, 8.036, 6.446], [10.149, 6.106, 12.668], [0.794, 8.129, 8.044], [0.125, 5.529, 6.892], [5.861, 7.958, 10.541], [8.999, 10.402, 8.471], [2.305, 1.253, 7.81], [3.617, 6.618, 13.573], [0.942, 1.291, 5.464], [7.701, 0.554, 7.769], [5.988, 5.991, 8.762], [3.509, 1.893, 8.717], [6.188, 9.072, 12.973], [8.174, 7.683, 11.913], [8.241, 3.67, 14.719], [0.524, 9.231, 5.594], [6.561, 7.852, 12.044], [4.561, 5.833, 12.432], [10.438, 6.753, 15.245], [8.339, 3.732, 8.54], [7.211, 2.472, 12.314], [3.242, 3.494, 8.726], [4.696, 9.592, 7.283], [5.389, 7.23, 6.513], [7.774, 2.646, 6.164], [4.857, 0.524, 6.582], [4.173, 8.086, 7.191], [8.53, 5.343, 10.678], [3.883, 7.493, 8.684], [3.593, 0.827, 5.598], [8.397, 3.833, 10.132], [6.035, 1.645, 12.926], [9.25, 6.581, 11.428], [1.544, 5.079, 7.552], [6.196, 0.616, 5.683], [10.064, 6.506, 19.215], [8.549, 1.474, 12.246], [10.138, 7.348, 10.294], [0.556, 6.672, 5.825], [9.225, 0.417, 9.964], [1.592, 4.982, 13.986], [10.387, 0.167, 5.951], [2.803, 8.039, 6.33], [2.924, 4.26, 7.322], [9.74, 1.449, 11.124], [10.269, 0.291, 7.561], [5.325, 3.108, 21.746], [8.773, 1.467, 22.003], [6.407, 4.894, 23.099], [7.484, 3.283, 20.407], [2.132, 6.641, 24.076], [5.346, 6.676, 21.732], [8.646, 4.036, 18.06], [1.24, 6.865, 20.709], [5.894, 6.664, 19.418], [5.54, 3.002, 19.505], [9.356, 8.204, 17.48], [8.671, 8.336, 22.218], [9.817, 1.392, 23.854], [4.097, 4.381, 13.047], [1.058, 5.071, 17.224], [6.405, 1.394, 23.106], [8.603, 3.142, 24.201], [3.462, 8.392, 24.038], [7.295, 6.646, 22.481], [4.446, 9.822, 17.892], [3.617, 4.699, 15.692], [2.132, 10.138, 24.08], [4.237, 8.448, 22.084], [7.295, 3.143, 22.482], [9.26, 4.756, 19.968], [8.601, 6.636, 24.196], [2.533, 8.606, 20.443], [1.684, 1.216, 20.437], [6.926, 8.557, 18.661], [9.746, 10.467, 19.116], [9.819, 4.892, 23.841], [4.535, 1.366, 20.044], [0.539, 7.038, 17.166], [3.458, 1.39, 24.027], [0.38, 3.134, 23.138], [7.127, 6.058, 17.889], [7.295, 10.144, 22.484], [8.808, 4.807, 22.067], [2.833, 6.57, 22.138], [8.6, 10.138, 24.207], [0.38, 6.64, 23.14], [0.379, 10.138, 23.149], [6.404, 8.394, 23.108], [1.092, 4.887, 24.914], [4.482, 4.916, 22.226], [4.382, 1.312, 22.207], [5.737, 10.148, 19.385], [8.834, 8.342, 19.377], [3.022, 5.195, 17.571], [0.703, 4.89, 20.83], [9.817, 8.392, 23.85], [1.101, 9.962, 19.815], [3.46, 4.894, 24.026], [2.286, 6.442, 19.121], [6.855, 1.337, 18.792], [3.035, 10.188, 22.322], [9.757, 4.25, 14.564], [5.022, 4.906, 20.057], [3.311, 8.235, 18.389], [5.383, 10.119, 21.581], [1.092, 1.392, 24.923], [8.607, 1.411, 19.877], [2.494, 7.246, 16.654], [1.445, 9.042, 18.086], [7.751, 6.533, 20.43], [2.131, 3.139, 24.074], [1.091, 8.386, 24.921], [7.672, 10.119, 20.512], [1.687, 3.139, 20.321], [10.142, 2.855, 19.797], [10.533, 8.497, 20.652], [2.86, 3.223, 22.071], [1.86, 9.826, 10.43], [4.554, 6.617, 17.898], [2.994, 3.568, 18.872], [0.67, 1.073, 11.663], [2.009, 3.233, 11.349], [4.301, 0.253, 12.436], [7.323, 7.836, 16.223], [4.822, 8.291, 19.969], [5.856, 1.659, 15.834], [8.4, 10.165, 14.021], [10.576, 2.686, 16.798], [4.184, 8.685, 15.076]]}, "run_times": ["melt and quench of 2 cells with the learned potential PET-MAD, 64 runs (156 atoms): 1,839 to 5,260 s each on 4 vCPUs (AMD EPYC, Intel Xeon).", "r²SCAN relaxation, 122 runs (156 atoms): 89 to 1,435 s each on 16 vCPUs (AMD EPYC, Intel Xeon).", "HSE06 single point, 4 runs (156 atoms): 441 to 870 s each on 16 vCPUs (AMD EPYC, Intel Xeon)."]}